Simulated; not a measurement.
{"formula": "ScMnRh6", "space_group": "P4/mmm", "property": "magnetocrystalline anisotropy and orbital moments", "method": {"name": "r²SCAN with spin–orbit coupling, in the projected form, by second variation, summed by tetrahedra", "program": "dft", "known_error": "On 20 ferromagnetic metals in our tests, given their measured structures and orders, it had the measured easy direction for 16 and the anisotropy constant within a factor of two for 10, but another order can reverse its sign. r²SCAN has no unique form for spins that can tilt. On 60 random magnets with small cells, in the DFT code but with smearing, older PAW data and coarser k-meshes, the spin–orbit part in its multicollinear form, which we trust less, differed from the projected form's by a median of 21%, and had the other sign for 6. In the projected form, second variation came within 10% of self-consistent runs for 56 of the 58 of those that had both."}, "notes": ["The anisotropy is for 0 K, and includes the dipolar energy. We haven't tested the orbital moments against measurements.", "An element's sites are numbered as they come in the structure.", "The remaining notes are on the crystal's structure and ground state.", "r²SCAN can give a metal moments that are too large, or that the real one lacks, and can choose the wrong order."], "structure": {"cell": {"a": 5.453, "c": 3.84}, "sites": [["Sc", "1a", 0, 0, 0], ["Mn", "1c", 0.5, 0.5, 0], ["Rh", "2f", 0, 0.5, 0], ["Rh", "4k", 0.2565, 0.2565, 0.5]], "relaxed_in": "r²SCAN", "starting_structure": "a calculated one from the Alexandria database"}, "values": {"anisotropy_constant_MJ_per_m3": -0.049, "anisotropy_energy_meV_per_magnetic_atom": -0.035, "easy_plane_at_right_angles_to": "c", "direction_is_clear_of_the_k_point_error": false, "orbital_moments_μB": {"spins along c": {"Mn": 0.02, "Rh2": -0.003}, "spins along a": {"Mn": 0.017, "Rh2": -0.001}}}, "ground_state": {"method": "r²SCAN", "program": "dft", "energy_above_hull_meV_per_atom": 24, "magnetic_order": "antiferromagnetic"}, "notes_on_the_results": {"notes": ["In the calculated order, spins are parallel out to 3.84 Å, and opposed in all of the Mn–Mn pairs at 5.45 Å and in all at 6.67 Å. The real crystal's pattern can be another.", "Spin–orbit coupling is added to the collinear state by second variation. In r²SCAN the spin moments within atomic spheres are Mn ±3.76, Rh2 ±0.08 μB.", "The spins come out lying in the plane at right angles to c. Along c they cost 0.035 meV per magnetic atom more, so K = −0.049 MJ/m³, to within about 0.059 from the k-points and how they are summed. K is too near its error, so which direction is easier isn't settled.", "In meV per magnetic atom, the energy along a less that along c is made of −0.172 from spin–orbit coupling in second variation with smearing, +0.084 from removing the smearing and +0.053 from the dipolar fields between the atoms (without a sample's shape). Half the change in each element's spin–orbit energy is Sc +0.005, Mn −0.073, Rh −0.102. That splits what two elements cause together equally between them, and would add up to the first part if second order were exact.", "Orbital moments are means over a site's atoms, projected on orthogonalised (Löwdin) atomic orbitals, in second variation, and positive where parallel to the atom's spin.", "The dipolar part is summed over the spin density of the run without spin–orbit coupling. It leaves out each atom's field on itself, taking an atom to be all the points that lie nearest to it.", "In its projected form, r²SCAN sees the spin density only along the direction that is being tested, so a tilt of the spins away from that direction has no exchange field.", "The finest k-mesh has 2,000 points. The directions' energies are summed on it by tetrahedra, which have no smearing but converge more slowly with the k-mesh. The density, the spin and orbital moments and the elements' shares have a Gaussian smearing of 0.1 eV. The PAW data and the cutoff, of 528 eV, are the defaults of the DFT code."]}, "run_times": {"this_property": ["r²SCAN single point (16 atoms, 250 k-points, spin-polarised): 31 s on 8 vCPUs (Intel Xeon).", "NumPy and SciPy, dipolar sum over the spin density: 8 s on 8 vCPUs (Intel Xeon).", "r²SCAN single point with force-theorem magnetic anisotropy, continued from the converged state (16 atoms, 250 k-points, 2,000-point k-mesh for the non-self-consistent bands, spin-polarised): 5.9 min on 8 vCPUs (Intel Xeon).", "Together these used 52 vCPU-minutes."]}}